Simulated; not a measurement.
{"formula": "FeAu2InO6", "space_group": "C2/c", "property": "magnetic ground state among collinear orders", "method": {"name": "r²SCAN+U (U = 2.5 eV on Fe)", "program": "dft", "known_error": "On oxides and halides with a U in our tests, it told rightly whether a magnet has a net moment or is an antiferromagnet in 158 of 184, missed measured ordered moments by 0.3 μB on average, and gave an order to 10 of 11 that really have none. Its competing phases and elements may have used any of our builds. Put on one zero, their energies agreed within 0.13 meV per atom in nine of ten, but about one magnetic run in fifty ended in another state."}, "notes": ["The moments are spins alone, and a site's is that within a sphere whose radius is about 0.4 of its atom's shortest bond.", "A label such as O1 counts that element's sites, in the structure's order.", "The values with spin–orbit coupling rest on a further run, with no atom moved and the spins started along c. All the others leave it out.", "In our tests on oxides, the gap in r²SCAN with a U missed measured ones by 0.5 eV on average, and was about as often too wide as too narrow."], "caution": "Some of these results are doubtful; see the notes after them.", "values": {"magnetic_order": "antiferromagnetic", "kind_of_order_is_decided_in_this_method": true, "net_moment_μB_per_formula_unit": 0.0, "site_moments_μB": {"Fe": [3.98, -3.98], "O1": [0.07, -0.07]}, "with_spin_orbit": {"sizes_of_spin_moments_μB": {"Fe": 3.98}}, "without_it_on_the_same_k_points": {"sizes_of_spin_moments_μB": {"Fe": 3.98}}, "list_of_orders": [{"order": "the ground state's order (spins opposed in all of the Fe–Fe pairs at 3.33 Å, all at 6.23 Å and none at 7.02 Å)", "energy_meV_per_magnetic_atom": -60}, {"order": "spins opposed in all of the Fe–Fe pairs at 3.33 Å, half at 6.23 Å and half at 7.02 Å", "energy_meV_per_magnetic_atom": -56}, {"order": "spins opposed in all of the Fe–Fe pairs at 3.33 Å, none at 6.23 Å and all at 7.02 Å", "energy_meV_per_magnetic_atom": -53}, {"order": "spins opposed in half of the Fe–Fe pairs at 3.33 Å, all at 6.23 Å and half at 7.02 Å", "energy_meV_per_magnetic_atom": -33}, {"order": "parallel spins", "energy_meV_per_magnetic_atom": 0}]}, "structure": {"cell": {"a": 12.034, "b": 7.229, "c": 5.815, "beta": 106.51}, "sites": [["Fe", "4e", 0, 0.1124, 0.25], ["Au", "8f", 0.2466, 0.3712, 0.2557], ["In", "4e", 0, 0.6308, 0.25], ["O", "8f", 0.0743, 0.3303, 0.131], ["O", "8f", 0.0858, 0.0784, 0.6153], ["O", "8f", 0.185, 0.3769, 0.7635]], "relaxed_in": "r²SCAN+U (U = 2.5 eV on Fe)", "starting_structure": "a calculated one from the Alexandria database"}, "ground_state": {"method": "r²SCAN+U", "program": "dft", "energy_above_hull_meV_per_atom": 70}, "notes_on_the_results": {"notes": ["By their coarse meshes of k-points, the list's energies can be several meV off.", "Spins are opposed in all of the Fe–Fe pairs at 3.33 Å. The spins form alternating (001) layers, 2.8 Å apart.", "This is the lowest state found from 11 collinear starts. The list's distances and energies, per Fe, are from rougher runs with fewer k-points, on the structure relaxed from parallel spins. With the two compared states relaxed and with the full k-points, this state lies 64 meV per Fe below parallel spins. The list leaves out further states, from −31 up."]}}